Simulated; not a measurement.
{"formula": "RbKTcBr6", "space_group": "P-31c", "property": "band gap", "method": {"name": "HSE06, without phonons or spin–orbit coupling", "program": "dft", "known_error": "In our one test on a magnet of a 4d or 5d metal HSE06's gap was about 2 eV wider than the measured one, and in 44 magnetic insulators of 3d metals it missed by 0.7 eV on average."}, "notes": ["Whether the gap is direct is judged in the zone of the magnetic cell, which is twice as large as the crystal's primitive cell and folds its bands.", "Excitations within a partly filled d shell can absorb light far below this gap.", "The remaining notes are on the crystal's structure and ground state.", "r²SCAN+rVV10 can choose the wrong magnetic order, or give one to a crystal that really has none."], "values": {"band_gap_eV": 2.86, "gap_type": "direct", "least_direct_gap_eV": 2.86}, "structure": {"cell": {"a": 7.872, "c": 12.147}, "sites": [["Rb", "2b", 0, 0, 0], ["K", "2c", "1/3", "2/3", 0.25], ["Tc", "2d", "2/3", "1/3", 0.25], ["Br", "12i", 0.0702, 0.4087, 0.6293]], "relaxed_in": "r²SCAN+rVV10", "starting_structure": "a calculated one from the Alexandria database"}, "ground_state": {"method": "r²SCAN+rVV10", "program": "dft", "energy_above_hull_meV_per_atom": 99, "band_gap_eV": 1.99, "magnetic_order": "antiferromagnetic"}, "notes_on_the_results": {"notes": ["The remaining notes are on the crystal's structure and ground state.", "The spins lie 7.6 Å or more apart and hardly couple, so they would be paramagnetic at all but the lowest temperatures."]}, "run_times": {"this_property": ["HSE06 single point with band energies (36 atoms, 4 k-points, bands at 7 k-points, spin-polarised): 3.7 min on 32 vCPUs (Intel Xeon)."]}}